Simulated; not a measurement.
{"formula": "Zr5B6", "space_group": "Cmmm", "property": "relaxed structure and formation energy", "method": {"name": "r²SCAN", "program": "dft", "known_error": "On alloys and other crystals with few anions or none in our tests, it missed measured formation enthalpies by 0.05 eV per atom and volumes by 1.5% on average. Its competing phases and elements may have used any of our builds. Put on one zero, their energies agreed within 0.13 meV per atom in nine of ten, but about one magnetic run in fifty ended in another state."}, "notes": ["A learned potential took the relaxation's first steps, and DFT finished it. No distortion of lower symmetry was looked for, except any that an order of spins or orbitals brings, so the crystal may be unstable against one.", "In our tests the cohesive energies of 22 transition metals missed by 0.4 eV per atom on average, and a compound carries its elements' errors in proportion.", "The states at the Fermi level are averaged over about 0.1 eV.", "A label such as Zr1 counts that element's sites, in the structure's order.", "Our list of phases has no other structure of this formula, so none was compared."], "values": {"formation_energy_eV_per_atom": -0.821, "energy_above_hull_meV_per_atom": 49, "cohesive_energy_eV_per_atom": 6.78, "band_gap_eV": 0.0, "states_at_fermi_level_per_eV_per_atom": 0.43, "unenhanced_sommerfeld_coefficient_mJ_per_K2_per_mol_of_atoms": 1.02, "density_g_per_cm3": 6.22, "volume_Å3_per_atom": 12.65, "magnetic_order": "antiferromagnetic", "kind_of_order_is_decided_in_this_method": true, "net_moment_μB_per_formula_unit": 0.0, "dimensions_of_bonding": 3, "is_polar": false, "nearest_neighbours_Å": {"B–B": 1.85, "Zr–B": 2.52}, "neighbours": {"Zr1": "12 B at 2.57 Å and 8 Zr (4 at 3.16, 2 at 3.22 and 2 at 3.55 Å)", "Zr2": "7 B (2 at 2.52, 4 at 2.54 and 1 at 2.90 Å) and 10 Zr at 3.15 to 3.55 Å", "Zr3": "7 B (2 at 2.53, 4 at 2.54 and 1 at 2.90 Å) and 10 Zr at 3.11 to 3.55 Å", "B1": "2 B at 1.87 Å (119° apart) and 7 Zr (2 at 2.53, 4 at 2.54 and 1 at 2.90 Å)", "B2": "2 B at 1.86 Å (120° apart) and 7 Zr (4 at 2.54, 2 at 2.57 and 1 at 2.90 Å)", "B3": "3 B (1 at 1.85 and 2 at 1.86 Å) and 6 Zr (2 at 2.52 and 4 at 2.57 Å)"}, "lowest_mixture_of_other_formulas": [{"formula": "ZrB2", "space_group": "P6/mmm", "share_of_atoms": 0.818, "formation_energy_eV_per_atom": -1.063, "structure_is_from": "the Materials Project"}, {"formula": "Zr", "share_of_atoms": 0.182}], "energy_above_that_mixture_meV_per_atom": 49}, "structure": {"cell": {"a": 3.218, "b": 24.368, "c": 3.548}, "sites": [["Zr", "2a", 0, 0, 0], ["Zr", "4i", 0, 0.3886, 0], ["Zr", "4j", 0, 0.1953, 0.5], ["B", "4i", 0, 0.2696, 0], ["B", "4j", 0, 0.0765, 0.5], ["B", "4j", 0, 0.462, 0.5]], "relaxed_in": "r²SCAN", "before_relaxation": {"source": "a calculated one from the Alexandria database", "space_group": "Cmmm", "cell": {"a": 3.218, "b": 24.408, "c": 3.56}, "sites": [["Zr", "2a", 0, 0, 0], ["Zr", "4i", 0, 0.3885, 0], ["Zr", "4j", 0, 0.1949, 0.5], ["B", "4i", 0, 0.2694, 0], ["B", "4j", 0, 0.0766, 0.5], ["B", "4j", 0, 0.4618, 0.5]]}}, "notes_on_the_results": {"notes": ["The hull is built from a list of measured and predicted phases of these elements, in the same method. Most of those were relaxed by a learned potential and then loosely by DFT, which in a few left the potential's cell as it was. Unlike the crystal, the competing phases and elements weren't searched for opposed orders of spins that no one atom holds, which could lower some of them.", "The formation energy is relative to ω-Zr (lower in r²SCAN than its usual form) and α-rhombohedral B.", "Each spin is spread over several atoms or lies between them. The spin density's absolute value adds up to 1.13 μB per formula unit, and the moments within atomic spheres, without their signs, to 0.44. The state that counts as parallel spins has a net moment of 0.98 μB per formula unit. DFT often gives a metal weak moments that the real one lacks, so this one's may not be real."]}, "run_times": {"relaxation_and_ground_state": ["The learned potential PET-MAD, first guess at the structure, which DFT may not use (11 atoms): 10 s on 4 vCPUs (Intel Xeon).", "r²SCAN single point, 25 runs: from 12 s (11 atoms, 100 k-points, spin-polarised) to 9.4 min (22 atoms, 440 k-points, spin-polarised) on 4 vCPUs, summing to 43 min.", "r²SCAN single point, 10 runs (spin-polarised): from 12 s (11 atoms, 384 k-points, light settings) to 3.6 min (22 atoms, 1,170 k-points) on 16 vCPUs, summing to 9.8 min.", "r²SCAN relaxation, 4 runs (11 atoms): from 12 s (432 k-points, 6 steps) to 31 s (630 k-points, spin-polarised, 4 steps) on 16 vCPUs (AMD EPYC), summing to 82 s.", "r²SCAN single point with band energies (22 atoms, 440 k-points, bands at 174 k-points, spin-polarised): 78 s on 16 vCPUs (Intel Xeon).", "Together these used 6.2 vCPU-hours."]}}